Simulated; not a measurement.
{"formula": "Bi4As2Se3", "space_group": "P-3m1", "property": "core-level binding energy in X-ray photoemission", "of": {"line": "As 3d5/2"}, "method": {"name": "HSE06 without the valence electrons' spin–orbit coupling, with a core electron taken out of one atom in a supercell of 81 atoms, and the valence electrons relaxed (ΔSCF)", "program": "dft", "known_error": "In our tests without moments, this calculation in HSE06 put 15 measured lines of elements past Ti too low by 0.4 to 2.8 eV, so only differences between one element's crystals should be set against measurements."}, "notes": ["The hole leaves the supercell charged. The DFT code adds 0.04 eV for its periodic images, with the electrons' permittivity of 20.9 to 37.7 that it gives in r²SCAN.", "Counted from the valence band's top, an energy tells as much of that top as of the atom's charge, and a spectrum that is counted from the Fermi level would lie higher.", "If the valence band's top is mainly of the p states of Bi, spin–orbit coupling would raise it, and the energy with it, by tenths of an eV.", "The energies are the calculation's own, with no measured line to set their scale. In the supercell, the DFT code's search for a lower state of the electrons was off. Satellites, vibrations and surfaces are left out.", "The remaining notes are on the crystal's structure and ground state.", "Without spin–orbit coupling, the gap in r²SCAN+rVV10 of a compound of Pb, Bi or Po can be far wider than the real one, as it is in PbTe and Bi₂Te₃.", "With spin–orbit coupling a gap in r²SCAN+rVV10 is usually too narrow, so it needn't be nearer the real one than the gap without."], "structure": {"cell": {"a": 4.174, "c": 16.699}, "sites": [["Bi", "2c", 0, 0, 0.3271], ["Bi", "2d", "1/3", "2/3", 0.1155], ["As", "2d", "1/3", "2/3", 0.7899], ["Se", "1a", 0, 0, 0], ["Se", "2d", "1/3", "2/3", 0.4187]], "relaxed_in": "r²SCAN+rVV10", "starting_structure": "a calculated one from the Alexandria database"}, "values": {"binding_energy_from_the_valence_band_top_eV": 39.61, "counted_from": "the valence band's top"}, "ground_state": {"method": "r²SCAN+rVV10", "program": "dft", "energy_above_hull_meV_per_atom": 30, "magnetic_order": "none"}, "notes_on_the_results": {"notes": ["The same calculation in plain r²SCAN gives 40.60 eV. Part of that difference is the core's own, and alike in all of the element's crystals.", "The remaining notes are on the crystal's structure and ground state.", "Spin–orbit coupling takes the ground state's density of states at the Fermi level from 0.00 to 0.03 per eV per atom."]}, "run_times": {"this_property": ["HSE06 single point (9 atoms, 98 k-points): 26 s on 16 vCPUs (Intel Xeon).", "r²SCAN DFPT permittivity and Born charges with their ground state (9 atoms, 225 k-points, 1,152-point k-mesh for the density and further k-points of its own for the field's response): 70 s on 16 vCPUs (AMD EPYC).", "pydefect, image-charge correction: 2 s on 4 vCPUs (AMD EPYC).", "HSE06 ΔSCF core-level binding energy from a ground state and a spin-polarised core-hole run (81 atoms, 9 k-points): 2.5 h on 32 vCPUs (AMD EPYC).", "r²SCAN+rVV10 single point (9 atoms, 81 k-points): 14 s on 4 vCPUs (AMD EPYC).", "r²SCAN single point (9 atoms, 81 k-points): 12 s on 4 vCPUs (AMD EPYC).", "r²SCAN ΔSCF core-level binding energy from a ground state and a spin-polarised core-hole run (81 atoms, 9 k-points): 8.8 min on 16 vCPUs (Intel Xeon).", "Together these used 82 vCPU-hours."]}}